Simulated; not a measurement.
{"formula": "Cs2UOI5", "space_group": "I4mm", "property": "refractive index and optical absorption", "method": {"name": "r²SCAN+U by independent particles, moved to HSE06's gap, without excitons, local fields, phonons or spin–orbit coupling", "program": "dft", "known_error": "We have no test on magnets, and in our tests on 54 other crystals with direct gaps over 1.2 eV, it missed the refractive index measured below the gap by 3% on average."}, "notes": ["Spin–orbit coupling, which is left out, splits a partly filled f shell, and may change the gap and this spectrum markedly.", "The onsets share the error of HSE06's gap. We have no test on such magnets, and in our tests on four magnetic dioxides of actinides HSE06 missed the measured gap by 0.3 eV on average.", "The remaining notes are on the crystal's structure and ground state.", "The ground state's moments on uranium are the spins alone, without the orbital moments that spin–orbit coupling brings. The real moments on uranium, and their order, may be quite different, or they may vanish.", "In our tests on UO₂, CeO₂ and CeF₃, the gap in r²SCAN+U was about 1 to 3 eV too narrow (against the measured gaps in Chen and Kaltsoyannis, J. Phys. Chem. C 126, 11426, 2022; Lukens et al., Chemical Science, 2023; and Itoh et al., Journal of Luminescence, 2009).", "With spin–orbit coupling a gap in r²SCAN+U is usually too narrow, so it needn't be nearer the real one than the gap without.", "r²SCAN+U can choose the wrong magnetic order, or give one to a crystal that really has none."], "structure": {"cell": {"a": 8.645, "c": 11.22}, "sites": [["Cs", "4b", 0, 0.5, 0], ["U", "2a", 0, 0, 0.24], ["O", "2a", 0, 0, 0.0803], ["I", "2a", 0, 0, 0.5044], ["I", "8c", 0.2495, 0.2495, 0.2498]], "relaxed_in": "r²SCAN+U (U = 1 eV on uranium)", "starting_structure": "a calculated one from the Alexandria database"}, "values": {"refractive_index_at_long_wavelengths": 1.88, "electronic_permittivity": 3.53, "refractive_index_at_589_nm": 1.96, "refractive_index_at_589_nm_by_polarisation": {"across c": 1.97, "along c": 1.96}, "birefringence_at_long_wavelengths": 0.002, "birefringence_at_589_nm": 0.009, "abbe_number": 11, "onset_of_direct_absorption_at_1_per_μm_eV": 2.84, "onset_above_band_gap_eV": 0.08, "onset_of_direct_absorption_at_10_per_μm_eV": 3.6, "direct_absorption_at_589_nm_per_μm": 0, "efficiency_of_an_ideal_solar_cell_0.5_μm_thick_by_direct_absorption_percent": 6.5}, "ground_state": {"method": "r²SCAN+U", "program": "dft", "energy_above_hull_meV_per_atom": 64, "magnetic_order": "antiferromagnetic"}, "notes_on_the_results": {"notes": ["Every transition is moved up by 0.94 eV, which makes the least direct gap 2.77 eV, as in HSE06. That is also its band gap, to within 0.02 eV.", "The transition across r²SCAN+U's least direct gap is forbidden or nearly so: its Kane energy 2|p|²/m is under 0.01 eV. The first transition at that point whose mean Kane energy is 1 eV or more lies 2.73 eV higher.", "The polarisations' onsets lie close together: their spread, from where one reaches 1 per μm to where all do, is 0.06 eV.", "Up to 10 eV, the mean ε₂, smoothed by 0.1 eV, has peaks of 1.9 at 4.1 eV, 1.9 at 4.7 eV, 2.2 at 5.3 eV and 5.7 at 7.7 eV.", "Sunlight (AM1.5G) offers 3.4 mA/cm² above the band gap of 2.76 eV, of which a film 500 nm thick on a mirror, with no reflection at its front, absorbs 2.9. With only the radiative loss of a perfect absorber with that gap, a film's efficiency would be 6.5%.", "In a magnet one shift for all transitions is crude, and those within an ion's own shell, which colour many such crystals, are missing. With uranium, spin–orbit coupling could lower the edge by anything from almost nothing to about 1.2 eV, and no value from this spectrum is corrected for that. If p, d or f levels of uranium and I form a band edge, spin–orbit coupling mixes them, which can brighten a weak or forbidden transition, though not one that parity forbids. r²SCAN+U misplaces the f levels of uranium, so the transitions from or to them are unreliable.", "The remaining notes are on the crystal's structure and ground state.", "The spins lie 8.3 Å or more apart and hardly couple, so they would be paramagnetic at all but the lowest temperatures."]}, "run_times": {"this_property": ["HSE06 single point with band energies, 2 runs (18 atoms, 8 k-points, bands at 4 k-points, spin-polarised): 4.8 to 13 min each on 32 vCPUs.", "PBEsol+U single point, 2 runs (18 atoms, 4 k-points, spin-polarised): 22 to 25 s each on 4 vCPUs (Intel Xeon).", "PBEsol+U search for the lowest filling of the orbitals (18 atoms, 4 k-points, spin-polarised, light settings): 90 s on 4 vCPUs (Intel Xeon).", "r²SCAN+U single point with independent-particle optics, 2 runs (18 atoms, 64 k-points, spin-polarised): 66 s (1 k-point for the optics, 67 empty bands) and 56 min (161 empty bands, k·p interpolation between the k-points) on 16 vCPUs.", "Together these used 25 vCPU-hours."]}}